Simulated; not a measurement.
{"formula": "CsRbMnF5", "space_group": "Pmmm", "property": "Bader charges", "method": {"name": "r²SCAN+U (U = 1.7 eV on Mn), with Bader's analysis of the density", "program": "our DFT code", "known_error": "In our tests on over 100 crystals, our DFT code's and VASP's mean charges of an element differed by 0.01 e in the median, and by about 0.3 e at most, in perchlorates, where our DFT code's match a calculation with all the electrons."}, "notes": ["Sites are numbered by element in the order of the structure's list, and are given only where an element's atoms differ by 0.05 e or more.", "A Bader charge is not an oxidation state: in a salt it's usually smaller, and in an alloy it also counts how the atoms share the space.", "Our own script averages the atoms' charges, and gives any maximum of the density on a bond between two like atoms of a non-metal or metalloid to those atoms.", "The remaining notes are on the crystal's structure and ground state.", "In our tests on five chlorides and bromides, the gap in r²SCAN with a U was up to 1.5 eV too narrow. We have tested no fluoride, whose gap may be several eV too narrow.", "r²SCAN+U can choose the wrong magnetic order, or give one to a crystal that really has none."], "values": {"mean_charges_e": {"Cs": 0.93, "Rb": 0.92, "Mn": 2.02, "F": -0.77}, "charges_of_unlike_sites_e": {"F1": -0.83, "F2": -0.76}, "mean_basin_volumes_Å3": {"Cs": 34.7, "Rb": 25.6, "Mn": 7.4, "F": 15.5}}, "structure": {"cell": {"a": 4.199, "b": 5.995, "c": 6.431}, "sites": [["Cs", "1a", 0, 0, 0], ["Rb", "1g", 0, 0.5, 0.5], ["Mn", "1d", 0.5, 0, 0.5], ["F", "1c", 0, 0, 0.5], ["F", "4v", 0.5, 0.221, 0.2957]], "relaxed_in": "r²SCAN+U (U = 1.7 eV on Mn)", "starting_structure": "a calculated one from the Open Quantum Materials Database"}, "ground_state": {"method": "r²SCAN+U", "program": "our DFT code", "energy_above_hull_meV_per_atom": 0, "magnetic_order": "antiferromagnetic"}, "notes_on_the_results": {"notes": ["The basins leave out 10% of the cell, where the density is under 0.001 electrons per bohr³."]}, "run_times": {"this_property": ["Our DFT code, r²SCAN+U single point with Bader charges (16 atoms, 5×5×5 k-mesh, spin-polarised): 23 s on 16 vCPUs (Intel Xeon)."]}}